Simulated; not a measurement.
{"material": "amorphous Ba₂Sc₂O₅ on SiGe₃", "family": "amorphous insulators on silicon, germanium and other cubic channels", "design": {"channel": "SiGe3", "host": "Sc", "guest": "Ba", "share": 0.5, "nitrogen": 0}, "what": "one cell of amorphous Ba₂Sc₂O₅", "formula": "Ba22Sc22O55", "method": "Quenched from the melt with the learned potential PET-MAD, which also gave the vibrations, and relaxed with its cell in r²SCAN (our DFT code). The gap with vibrations is from one snapshot, so its difference from the gap at rest is noisy. A gap is at Γ. It passes over one filled level for every 20 anions, and up to as many empty ones that are spread over fewer than ten atoms. Our DFT code is version 0.2.0, and VASP is version 6.6.1, in our patched build r10. PET-MAD gives forces in two ways, as the gradient of its energy and by a quicker direct prediction, which needn't agree with it. This cell was quenched with the gradient, and the glasses in the method's own check against measurements with the direct forces. The optical permittivity is from r²SCAN in VASP.", "check_against_measurements": {"summary": "This method failed its check, against internal photoemission from one group on 12 channels and photoemission from seven groups on silicon. Between channels, a change in the insulator's conduction edge over the channel's valence edge was 0.68 eV off (root mean square), where 0.5 was allowed and predicting no change gives 0.70. A change of insulator was 0.69 eV off for electrons, against 0.64, and 0.87 for holes, against 0.92. Without silica, both were about twice as far off as predicting no change. Against internal photoemission, the conduction edges of insulators other than silica lay 0.5 eV too low on silicon, on average, and 0.5 eV too high on germanium. Barriers for holes were 0.7 eV too high on average, and Al₂O₃'s and HfO₂'s on silicon 0.9 to 2.3 eV too high. Nine of the alloy channels weren't compared, SiGe among them. The channel's gap, which the barrier for electrons subtracts, is unchecked, as are the density, the permittivity and the bonds.", "properties": {}}, "caveats": ["By our own rule, a cell is partly crystallised if its cations' strongest Bragg peak is over half a perfect crystal's. Glassy ones have 0.15 to 0.4 of it, and some lie between.", "The hybrid's gaps of these glasses can miss those of real films by about 2 eV either way. Silica's is 9.9 eV against a measured 8.9 (Afanas'ev and Stesmans, 2000)."], "quench_ps": 13.8, "partly_crystallised": false, "density_g_cm3": 4.356, "optical_permittivity_zz": 3.446, "gap_ev": {"r2scan": 3.381, "hse06": 4.284, "dielectric_dependent_pbe0": 5.348, "dielectric_dependent_pbe0_with_vibrations": 5.116}, "cations": {"Ba": {"anions_around": 5.955, "median_bond_angstrom": 2.732}, "Sc": {"anions_around": 4.591, "median_bond_angstrom": 2.025}}, "largest_force_left_ev_angstrom": 0.048, "structure_from_learned_potential": {"lattice_angstrom": [[12.353, 0.0, 0.0], [0.0, 12.353, 0.0], [0.0, 0.0, 12.353]], "sites_fractional": [["Ba", 0.7937, 0.8264, 0.3215], ["O", 0.4289, 0.9957, 0.2755], ["O", 0.8722, 0.5716, 0.7308], ["Sc", 0.9188, 0.2663, 0.2745], ["Ba", 0.0052, 0.7398, 0.0365], ["Sc", 0.2776, 0.8494, 0.815], ["Sc", 0.2353, 0.0722, 0.4376], ["Ba", 0.1582, 0.3489, 0.4862], ["O", 0.3812, 0.7146, 0.8518], ["O", 0.8083, 0.2866, 0.7372], ["O", 0.7242, 0.9749, 0.8853], ["Ba", 0.5671, 0.1144, 0.4753], ["O", 0.1364, 0.1408, 0.535], ["Sc", 0.668, 0.2118, 0.1823], ["O", 0.4228, 0.4371, 0.9766], ["Sc", 0.4371, 0.973, 0.6634], ["Ba", 0.2533, 0.9228, 0.1327], ["O", 0.5143, 0.6015, 0.6426], ["Ba", 0.7889, 0.4835, 0.1501], ["Sc", 0.1515, 0.5753, 0.2484], ["O", 0.439, 0.8339, 0.0929], ["O", 0.585, 0.0709, 0.1135], ["Sc", 0.3028, 0.3236, 0.9738], ["O", 0.3358, 0.2591, 0.8388], ["Sc", 0.865, 0.4206, 0.6646], ["Ba", 0.333, 0.5954, 0.5179], ["Sc", 0.4147, 0.1487, 0.2306], ["O", 0.7593, 0.2943, 0.287], ["Sc", 0.5381, 0.9082, 0.1858], ["Ba", 0.5929, 0.7122, 0.9893], ["Ba", 0.4401, 0.4262, 0.2012], ["O", 0.1229, 0.5839, 0.9654], ["Sc", 0.0826, 0.824, 0.3258], ["O", 0.5807, 0.2843, 0.593], ["Ba", 0.0076, 0.8192, 0.6407], ["Ba", 0.9385, 0.5507, 0.4115], ["O", 0.5382, 0.2333, 0.2854], ["Ba", 0.9392, 0.1558, 0.6237], ["O", 0.5572, 0.0701, 0.7243], ["O", 0.6942, 0.8706, 0.1264], ["Ba", 0.4811, 0.1114, 0.9163], ["O", 0.5687, 0.9142, 0.5688], ["O", 0.6648, 0.5192, 0.9029], ["O", 0.226, 0.4631, 0.1584], ["O", 0.1891, 0.8522, 0.953], ["Sc", 0.6622, 0.2135, 0.7099], ["Ba", 0.712, 0.6633, 0.6062], ["O", 0.1397, 0.3433, 0.9652], ["O", 0.1961, 0.9246, 0.3786], ["O", 0.9927, 0.3583, 0.3723], ["Sc", 0.5863, 0.6448, 0.2917], ["Sc", 0.6781, 0.959, 0.68], ["Sc", 0.4829, 0.7286, 0.7298], ["O", 0.066, 0.0442, 0.044], ["O", 0.289, 0.1824, 0.3283], ["Sc", 0.5818, 0.3948, 0.953], ["Ba", 0.3071, 0.6423, 0.0232], ["O", 0.5795, 0.5748, 0.1504], ["O", 0.1483, 0.9186, 0.745], ["O", 0.7404, 0.6243, 0.3341], ["O", 0.7382, 0.0921, 0.6104], ["O", 0.3514, 0.2125, 0.0911], ["O", 0.5704, 0.8064, 0.3123], ["O", 0.177, 0.7359, 0.2183], ["O", 0.8115, 0.8549, 0.6756], ["O", 0.5882, 0.2791, 0.8439], ["Ba", 0.2174, 0.1311, 0.7268], ["O", 0.3593, 0.9859, 0.8075], ["Ba", 0.6395, 0.4013, 0.4328], ["Ba", 0.1542, 0.2443, 0.1775], ["O", 0.1625, 0.5542, 0.4028], ["Ba", 0.9248, 0.239, 0.9378], ["O", 0.6274, 0.7878, 0.777], ["Ba", 0.4524, 0.4047, 0.7199], ["O", 0.3647, 0.0444, 0.5382], ["O", 0.9735, 0.8808, 0.2171], ["O", 0.8153, 0.1075, 0.1185], ["Sc", 0.9614, 0.0326, 0.1614], ["O", 0.0061, 0.1274, 0.2757], ["O", 0.9139, 0.4674, 0.9638], ["Sc", 0.7962, 0.8358, 0.8405], ["O", 0.2732, 0.4531, 0.6358], ["O", 0.0127, 0.3698, 0.6413], ["O", 0.9517, 0.8656, 0.8696], ["O", 0.3702, 0.8184, 0.6514], ["Sc", 0.7173, 0.0014, 0.0435], ["O", 0.6435, 0.3316, 0.0859], ["O", 0.485, 0.5493, 0.3708], ["Ba", 0.4064, 0.8537, 0.4289], ["O", 0.8051, 0.7074, 0.9445], ["O", 0.0264, 0.1087, 0.8092], ["Ba", 0.1287, 0.4685, 0.7832], ["O", 0.7886, 0.4758, 0.5388], ["O", 0.9649, 0.3284, 0.1337], ["Sc", 0.8175, 0.5618, 0.8804], ["O", 0.9782, 0.7709, 0.4328], ["Sc", 0.0561, 0.463, 0.0518], ["Sc", 0.0675, 0.9703, 0.8863], ["O", 0.0029, 0.5629, 0.1844]]}, "structure_after_r2scan": {"lattice_angstrom": [[12.263, 0.273, 0.039], [0.273, 12.361, -0.322], [0.039, -0.322, 12.313]], "sites_fractional": [["Ba", 0.7916, 0.8275, 0.3219], ["O", 0.4264, 0.0054, 0.2896], ["O", 0.8761, 0.5693, 0.7281], ["Sc", 0.9164, 0.277, 0.2732], ["Ba", 0.0038, 0.7423, 0.0379], ["Sc", 0.2872, 0.8462, 0.814], ["Sc", 0.2489, 0.0743, 0.4307], ["Ba", 0.1657, 0.3492, 0.4835], ["O", 0.3877, 0.7082, 0.8512], ["O", 0.8088, 0.2877, 0.7268], ["O", 0.7133, 0.9701, 0.8926], ["Ba", 0.5575, 0.1106, 0.4741], ["O", 0.1498, 0.1461, 0.5333], ["Sc", 0.6668, 0.2205, 0.1907], ["O", 0.4187, 0.4404, 0.9753], ["Sc", 0.4478, 0.9629, 0.6625], ["Ba", 0.2467, 0.9292, 0.1359], ["O", 0.5234, 0.5832, 0.6364], ["Ba", 0.7838, 0.4856, 0.1435], ["Sc", 0.1524, 0.5778, 0.2474], ["O", 0.4341, 0.8384, 0.0994], ["O", 0.5709, 0.0759, 0.1248], ["Sc", 0.2985, 0.3286, 0.9794], ["O", 0.3337, 0.2595, 0.8401], ["Sc", 0.8658, 0.417, 0.6567], ["Ba", 0.3282, 0.6013, 0.5276], ["Sc", 0.4212, 0.1532, 0.2279], ["O", 0.756, 0.314, 0.2881], ["Sc", 0.5334, 0.9131, 0.1928], ["Ba", 0.592, 0.7135, 0.9937], ["Ba", 0.4376, 0.4306, 0.203], ["O", 0.1238, 0.5792, 0.9667], ["Sc", 0.0816, 0.8299, 0.3263], ["O", 0.5749, 0.2838, 0.5932], ["Ba", 0.009, 0.7946, 0.65], ["Ba", 0.9385, 0.5539, 0.4065], ["O", 0.5357, 0.2424, 0.2949], ["Ba", 0.9487, 0.1499, 0.6136], ["O", 0.563, 0.0705, 0.7181], ["O", 0.692, 0.876, 0.1314], ["Ba", 0.4857, 0.1174, 0.9134], ["O", 0.582, 0.9021, 0.5675], ["O", 0.6728, 0.515, 0.9199], ["O", 0.2238, 0.4591, 0.1504], ["O", 0.1932, 0.8533, 0.9514], ["Sc", 0.6648, 0.216, 0.7042], ["Ba", 0.7173, 0.6667, 0.5966], ["O", 0.1342, 0.3348, 0.9659], ["O", 0.1991, 0.9298, 0.369], ["O", 0.0094, 0.3661, 0.3573], ["Sc", 0.5846, 0.6488, 0.2922], ["Sc", 0.6902, 0.9645, 0.6688], ["Sc", 0.4926, 0.7122, 0.7307], ["O", 0.055, 0.0441, 0.0414], ["O", 0.2909, 0.1912, 0.3292], ["Sc", 0.5806, 0.3975, 0.957], ["Ba", 0.3068, 0.6439, 0.0223], ["O", 0.573, 0.5765, 0.1492], ["O", 0.1527, 0.9028, 0.7417], ["O", 0.7403, 0.627, 0.333], ["O", 0.7443, 0.09, 0.5979], ["O", 0.3534, 0.2195, 0.0919], ["O", 0.5704, 0.8111, 0.3118], ["O", 0.1758, 0.735, 0.2152], ["O", 0.8124, 0.8475, 0.6783], ["O", 0.5915, 0.2805, 0.8434], ["Ba", 0.2192, 0.1239, 0.7283], ["O", 0.3669, 0.9818, 0.8077], ["Ba", 0.626, 0.4109, 0.4451], ["Ba", 0.1512, 0.2458, 0.1792], ["O", 0.1652, 0.5627, 0.4025], ["Ba", 0.9273, 0.2382, 0.9346], ["O", 0.6364, 0.7614, 0.7841], ["Ba", 0.4427, 0.4034, 0.7283], ["O", 0.3693, 0.0346, 0.5416], ["O", 0.9717, 0.8869, 0.2194], ["O", 0.8026, 0.1102, 0.1286], ["Sc", 0.9532, 0.0359, 0.1627], ["O", 0.0004, 0.1339, 0.2754], ["O", 0.9186, 0.467, 0.9561], ["Sc", 0.7908, 0.8299, 0.8426], ["O", 0.2663, 0.461, 0.6397], ["O", 0.014, 0.3582, 0.6347], ["O", 0.9507, 0.859, 0.8673], ["O", 0.3848, 0.8083, 0.6509], ["Sc", 0.7065, 0.004, 0.0514], ["O", 0.6321, 0.3306, 0.0899], ["O", 0.4764, 0.5685, 0.3714], ["Ba", 0.4, 0.8436, 0.4253], ["O", 0.8076, 0.7081, 0.9504], ["O", 0.0261, 0.099, 0.804], ["Ba", 0.1188, 0.4604, 0.7849], ["O", 0.7931, 0.4715, 0.5304], ["O", 0.9566, 0.3311, 0.1302], ["Sc", 0.8185, 0.5622, 0.879], ["O", 0.9792, 0.7778, 0.433], ["Sc", 0.055, 0.4632, 0.0519], ["Sc", 0.0659, 0.9626, 0.8832], ["O", 0.0017, 0.568, 0.1861]]}, "run_times": ["r²SCAN and HSE06 on the channel's crystal in our DFT code (8 atoms): 227 s on 16 vCPUs (AMD EPYC).", "melt and quench of the insulator on the channel with PET-MAD, 10 runs (221 atoms): 769 to 3,725 s each on 16 vCPUs (AMD EPYC).", "r²SCAN relaxation of the stack in our DFT code, 10 runs (221 atoms): 287 to 853 s each on 16 vCPUs (AMD EPYC, Intel Xeon).", "melt, quench and vibrations of the glass with PET-MAD, on its energy's gradient, 6 runs (99 atoms): 3,218 to 3,469 s each on 4 vCPUs (AMD EPYC).", "r²SCAN relaxation of the glass in our DFT code, 6 runs (99 atoms): 123 to 470 s each on 16 vCPUs (AMD EPYC, Intel Xeon).", "levels of the glass in our DFT code, once with HSE06 and twice with dielectric-dependent PBE0, 6 runs (99 atoms): 305 to 366 s each on 16 vCPUs (AMD EPYC)."]}